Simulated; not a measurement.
{"formula": "KNaPuCl6", "space_group": "P-31c", "property": "relaxed structure and formation energy", "method": {"name": "r²SCAN+rVV10", "program": "dft", "known_error": "On compounds of Pa to Cm in our tests, with or without rVV10, it missed over 50 measured formation enthalpies by 0.07 to 0.08 eV per atom and 147 volumes by 2.2% on average."}, "notes": ["A learned potential took the relaxation's first steps, and DFT finished it. No distortion of lower symmetry was looked for, except any that an order of spins or orbitals brings, so the crystal may be unstable against one.", "The values with spin–orbit coupling rest on a further run, with no atom moved and the spins started along c. All the others leave it out. With Pa to Cm we haven't tested the coupling's effect on the formation energy against measurement, and it can differ much between functionals and between programs.", "The hull is built from a list of measured and predicted phases of these elements, in the same method. Most of those were relaxed by a learned potential and then loosely by DFT, which in a few left the potential's cell as it was.", "In our tests the cohesive energies of Th to Cm missed by up to 1 eV per atom.", "The density takes Pu's mass number as 244.", "The formation energy is relative to bcc K, bcc Na, distorted δ-Pu (not its usual form, antiferromagnetic in r²SCAN+rVV10, unlike the real metal) and Cl₂ molecules.", "Our list of phases has no other structure of this formula, so none was compared.", "A partly filled 5f shell has several states in r²SCAN, and a calculation can end in one that is up to 0.1 eV per atom above the lowest, with another gap and another ranking of the magnetic orders.", "The moments on plutonium are the spins alone, without the orbital moment, which opposes the spin and is usually as large or larger. The real moments on plutonium, and their order, may be quite different, or they may vanish.", "Plutonium has no stable isotope, so this crystal is radioactive.", "r²SCAN+rVV10 can choose the wrong magnetic order, or give one to a crystal that really has none."], "caution": "Some of these results are doubtful; see the notes after them.", "values": {"formation_energy_eV_per_atom": -2.197, "energy_above_hull_meV_per_atom": 10, "cohesive_energy_eV_per_atom": 3.71, "band_gap_eV": 1.21, "gap_is_direct": false, "least_direct_gap_eV": 1.24, "density_g_per_cm3": 3.15, "volume_Å3_per_atom": 30.37, "magnetic_order": "ferromagnetic", "kind_of_order_is_decided_in_this_method": false, "net_moment_μB_per_formula_unit": 4.0, "formation_energy_with_spin_orbit_eV_per_atom": -2.209, "band_gap_with_spin_orbit_eV": 1.13, "dimensions_of_bonding": 3, "is_polar": false, "nearest_neighbours_Å": {"Pu–Cl": 2.6, "Na–Cl": 2.77, "K–Cl": 3.09}, "neighbours": {"K": "6 Cl at 3.09 Å [KCl₆ octahedron]", "Na": "6 Cl at 2.77 Å [NaCl₆ octahedron, angles 79 to 94°]", "Pu": "6 Cl at 2.60 Å [PuCl₆ octahedron, angles 85 to 94°]", "Cl": "1 Pu at 2.60 Å, 1 Na at 2.77 Å and 1 K at 3.09 Å"}, "lowest_mixture_of_other_formulas": [{"formula": "K2PuCl6", "space_group": "P2_1/c", "share_of_atoms": 0.5, "formation_energy_eV_per_atom": -2.264, "structure_is_from": "Alexandria"}, {"formula": "PuCl4", "space_group": "C2/c", "share_of_atoms": 0.278, "formation_energy_eV_per_atom": -2.151, "structure_is_by_analogy": true}, {"formula": "NaCl", "space_group": "Fm-3m", "share_of_atoms": 0.222, "formation_energy_eV_per_atom": -2.147, "structure_is_from": "the Materials Project"}], "energy_above_that_mixture_meV_per_atom": 10}, "structure": {"cell": {"a": 7.035, "c": 12.753}, "sites": [["K", "2b", 0, 0, 0], ["Na", "2c", "1/3", "2/3", 0.25], ["Pu", "2d", "2/3", "1/3", 0.25], ["Cl", "12i", 0.0179, 0.3739, 0.6341]], "relaxed_in": "r²SCAN+rVV10", "before_relaxation": {"source": "a calculated one from the Alexandria database", "space_group": "P-31c", "cell": {"a": 7.141, "c": 13.552}, "sites": [["K", "2b", 0, 0, 0], ["Na", "2c", "1/3", "2/3", 0.25], ["Pu", "2d", "2/3", "1/3", 0.25], ["Cl", "12i", 0.0258, 0.3761, 0.6397]]}}, "notes_on_the_results": {"notes": ["A run with spin–orbit coupling can settle in several states, so it was started both afresh and from the saved density of a run without the coupling. The start from the density gives the values with the coupling, since it ended 6 meV per Pu atom below the fresh start, which had a gap of 1.32 eV. These starts can't rule out a still lower state. Each run that read the density was on the DFT code, and its time includes a repeat of the run that saved it.", "Through its 6 Cl, Na shares edges with 3 Pu. Through its 6 Cl, Pu shares edges with 3 Na. That count leaves out K.", "The magnetic order is undecided, since the lowest states are too close to rank with confidence.", "A distortion to a lower symmetry strains the crystal by up to 1.3% and shifts atoms by up to 0.05 Å, which is averaged out in the structure that is given.", "The band gap is indirect, from Γ to M. Both edges of the gap belong to the majority spin. The least direct gap within one spin lies at Γ. r²SCAN puts the filled 5f levels of plutonium too high and the empty ones too low, so the real gap may be much wider than r²SCAN's, as it was by 1.5 to 2 eV in our tests of three dioxides."]}, "run_times": {"relaxation_and_ground_state": ["The learned potential PET-OMat, first guess at the structure, which DFT may not use (18 atoms): 15 s on 4 vCPUs (AMD EPYC).", "r²SCAN+rVV10 single point, 14 runs (spin-polarised): from 37 s (36 atoms, 16 k-points, light settings) to 3.9 min (36 atoms, 45 k-points) on 16 vCPUs, summing to 25 min.", "r²SCAN+rVV10 single point, 2 runs (18 atoms, 32 k-points, spin-polarised, light settings): 1.8 to 2.0 min each on 4 vCPUs (Intel Xeon).", "r²SCAN+rVV10 relaxation, 2 runs (spin-polarised): 4.3 min (36 atoms, 8 k-points, 7 steps) and 5.7 min (18 atoms, 48 k-points, 8 steps) on 16 vCPUs.", "r²SCAN+rVV10 single point with band energies, 3 runs (18 atoms, spin-polarised): from 43 s (16 k-points, bands at 17 k-points) to 2.1 min (75 k-points, bands at 22 k-points) on 16 vCPUs, summing to 4.0 min.", "r²SCAN+rVV10+SOC single point with band energies, 2 runs (18 atoms, 16 k-points): 7.0 min (with a search for the band edges over many further k-points) and 8.9 min (bands at 17 k-points) on 16 vCPUs.", "r²SCAN+rVV10+SOC single point with band energies (18 atoms, 16 k-points, bands at 17 k-points): 15 min on 4 vCPUs (Intel Xeon).", "Together these used 16 vCPU-hours."]}}